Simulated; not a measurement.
{"formula": "ScAl2Si", "space_group": "I4/mmm", "property": "optical response and colour of a metal", "method": {"name": "r²SCAN", "program": "dft", "known_error": "In our tests on 21 metals, its reflectance near 633 nm missed the measured one by 4 percentage points in the median, but by 19 to 28 in copper, TiN and AuAl₂, and in an earlier test by 38 in VN."}, "notes": ["The spectrum is that of independent particles, without local fields or spin–orbit coupling. The free electrons' damping isn't calculated, but taken as 0.1 eV. The transitions between bands are smeared by 0.1 eV, and their lifetimes, which would smooth peaks and dips, are left out.", "A reflectance is a flat surface's at normal incidence, and the colour is that of its mirror reflection in daylight. They and ε are means over polarisations. The film is free-standing and has that mean ε, and the sunlight is AM1.5G. The sphere is far smaller than the wavelength, and a value for a range is a mean over photon energy. The dip is the lowest clear local minimum from 390 to 750 nm, and its place is only rough.", "The lowest plasmon is taken as the first energy at which ε₁ rises through zero with an ε₂ under 2, or under 5 if that zero is sharp. The strongest peak of energy loss can lie far higher. Over 8 eV ε₁ often grazes zero, so the plasmon can be many eV wide, and another zero could have counted. Its energy hasn't been tested against measurement."], "structure": {"cell": {"a": 3.842, "c": 9.021}, "sites": [["Sc", "2a", 0, 0, 0], ["Al", "4d", 0, 0.5, 0.25], ["Si", "2b", 0, 0, 0.5]], "relaxed_in": "r²SCAN", "starting_structure": "a calculated one from the Alexandria database"}, "values": {"unscreened_plasma_energy_of_free_electrons_eV": 5.7, "least_unscreened_plasma_energy_over_polarisations_eV": 5.56, "polarisation_of_plasmon_and_onset": "none, as they are those of the mean ε", "lowest_plasmon_eV": 16.42, "interband_onset_eV": null, "reflectance_percent": {"450 nm": 63, "550 nm": 60, "633 nm": 58, "650 nm": 58}, "permittivity_at_633_nm": {"ε1": 3.5, "ε2": 29}, "dip_in_reflectance": {"wavelength_nm": 620, "reflectance_percent": 58}, "interband_ε2": {"0.5 eV": 37, "0.75 eV": 29, "1 eV": 32, "1.25 eV": 29, "1.5 eV": 33, "2 eV": 29, "3 eV": 23, "5 eV": 9.3}, "colour_CIELAB": {"L*": 82, "a*": 0, "b*": -3, "C*": 3}, "sunlight_absorbed_by_an_opaque_piece_percent": 37, "daylight_through_a_10_nm_film_percent": 13, "width_of_hyperbolic_range_eV": 0.0, "absorption_of_a_small_sphere_in_water_um2_per_um3": {"400 to 700 nm": 9.3, "700 to 1350 nm": 4.3}, "mean_interband_ε2_from_800_to_2500_nm": 32}, "ground_state": {"method": "r²SCAN", "program": "dft", "energy_above_hull_meV_per_atom": 72, "magnetic_order": "none"}, "notes_on_the_results": {"notes": ["The free electrons' plasma energy is 5.70 eV (5.8 across c and 5.6 along c). The mean ε₁ first rises through zero at 1.16 eV, but with an ε₂ of 31 that is too damped to count as a plasmon. The lowest zero that is sharp, or has little loss, is the plasmon at 16.42 eV.", "Up to 8 eV, the mean ε₂ of the transitions between bands has local peaks of 38 at 0.6 eV and 33 at 1.5 eV. It is already over 1 at 0.3 eV, the lowest energy that is looked at, so no onset is given. A clear window, in which it stays under 1 just above the plasmon, is looked for only where the plasmon lies under 5 eV.", "The absorption of a small sphere of it in water has no strong, clear peak between 0.5 and 5 eV, but rises to 51 μm² per μm³ by 5 eV. The sphere's plasmon needs ε₁ near −3.5 and a small ε₂.", "From 2.22 eV to 2.47 eV, ε₁ is negative for one polarisation and positive for another, and that is the widest of several such stretches. But to count as hyperbolic it has to be larger in size than ε₂ in both, and no such range is 0.05 eV wide. Within that stretch it comes nearest at 2.43 eV, where ε is −2.1 + 28i across c and 3.2 + 40i along c."]}, "run_times": {"this_property": ["r²SCAN single point with independent-particle optics (4 atoms, 864 k-points, 37 bands, k·p interpolation between the k-points): 23 s on 4 vCPUs (AMD EPYC)."]}}